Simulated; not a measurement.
{"formula": "Zn2Co3O8", "space_group": "P6_3mc", "property": "relaxed structure and formation energy", "method": {"name": "r²SCAN+U (U = 2.3 eV on Co)", "program": "dft", "known_error": "On oxides and halides with a U in our tests, it missed measured formation enthalpies by 0.03 eV per atom and volumes by 1% on average. Its competing phases and elements may have used any of our builds. Put on one zero, their energies agreed within 0.13 meV per atom in nine of ten, but about one magnetic run in fifty ended in another state."}, "notes": ["The hull is built from a list of measured and predicted phases of these elements, in the same method. Most of those were relaxed by a learned potential and then loosely by DFT, which in a few left the potential's cell as it was.", "The energies of the metals with a U, and of O₂, F₂ and Cl₂, each have a shift that is fitted to measured formation enthalpies.", "A label such as Zn1 counts that element's sites, in the structure's order.", "The formation energy is relative to hcp Zn, Co's fitted energy and O₂'s fitted energy.", "The relaxed crystal is itself among the listed phases, one from the Materials Project.", "Its gap is called direct or indirect in the zone of the magnetic cell, which is twice as large as the crystal's primitive cell and folds its bands.", "In our tests on oxides, the gap in r²SCAN with a U missed measured ones by 0.5 eV on average, and was about as often too wide as too narrow.", "r²SCAN+U can choose the wrong magnetic order, or give one to a crystal that really has none."], "caution": "Some of these results are doubtful; see the notes after them.", "structure": {"cell": {"a": 5.644, "c": 9.217}, "sites": [["Zn", "2b", "1/3", "2/3", 0], ["Zn", "2b", "1/3", "2/3", 0.3957], ["Co", "6c", 0.1639, 0.8361, 0.6812], ["O", "2a", 0, 0, 0.0746], ["O", "2b", "1/3", "2/3", 0.7886], ["O", "6c", 0.1569, 0.8431, 0.2805], ["O", "6c", 0.4815, 0.5185, 0.5659]], "relaxed_in": "r²SCAN+U (U = 2.3 eV on Co)", "before_relaxation": {"source": "a calculated one from the Materials Project", "space_group": "P1", "cell": {"a": 5.741, "b": 5.762, "c": 9.363, "alpha": 90.66, "beta": 90.02, "gamma": 118.9}, "sites": [["Zn", "1a", 0, 0, 0], ["Zn", "1a", 0.001, 0.0034, 0.6036], ["Zn", "1a", 0.6622, 0.3329, 0.1054], ["Zn", "1a", 0.6651, 0.3418, 0.497], ["Co", "1a", 0.1632, 0.3375, 0.3204], ["Co", "1a", 0.1649, 0.83, 0.3193], ["Co", "1a", 0.4931, 0.509, 0.8167], ["Co", "1a", 0.4963, 0.9984, 0.8199], ["Co", "1a", 0.6537, 0.8298, 0.3207], ["Co", "1a", 0.9997, 0.5046, 0.8204], ["O", "1a", 0.0105, 0.0079, 0.2099], ["O", "1a", 0.018, 0.511, 0.2203], ["O", "1a", 0.1605, 0.8184, 0.727], ["O", "1a", 0.174, 0.3541, 0.7199], ["O", "1a", 0.2913, 0.1465, 0.4366], ["O", "1a", 0.3056, 0.654, 0.4304], ["O", "1a", 0.3157, 0.6364, 0.9288], ["O", "1a", 0.3695, 0.163, 0.9429], ["O", "1a", 0.483, 0.9773, 0.2215], ["O", "1a", 0.4838, 0.5031, 0.2276], ["O", "1a", 0.6489, 0.849, 0.7134], ["O", "1a", 0.6722, 0.3585, 0.7086], ["O", "1a", 0.8043, 0.6285, 0.9379], ["O", "1a", 0.8223, 0.1956, 0.9338], ["O", "1a", 0.851, 0.1532, 0.4322], ["O", "1a", 0.8541, 0.7095, 0.4345]]}}, "values": {"formation_energy_eV_per_atom": -1.182, "energy_above_hull_meV_per_atom": 112, "band_gap_eV": 1.34, "gap_is_direct": false, "least_direct_gap_eV": 1.38, "density_g_per_cm3": 5.69, "volume_Å3_per_atom": 9.78, "magnetic_order": "antiferromagnetic", "kind_of_order_is_decided_in_this_method": true, "net_moment_μB_per_formula_unit": 0.0, "dimensions_of_bonding": 3, "is_polar": true, "nearest_neighbours_Å": {"Co–O": 1.82, "Zn–O": 1.91}, "neighbours": {"Zn1": "4 O (3 at 1.91 and 1 at 1.95 Å) [ZnO₄ tetrahedron]", "Zn2": "6 O (3 at 2.03 and 3 at 2.13 Å) [ZnO₆ octahedron, angles 72 to 96°]", "Co": "6 O at 1.82 to 1.93 Å [CoO₆ octahedron, angles 82 to 98°]", "O1": "3 Co at 1.88 Å", "O2": "3 Co at 1.93 Å and 1 Zn at 1.95 Å", "O3": "2 Co at 1.82 Å (100° apart) and 1 Zn at 2.03 Å", "O4": "2 Co at 1.89 Å and 2 Zn at 1.91 and 2.13 Å"}, "shortest_distances_of_other_pairs_Å": {"Co–Co": 2.78, "Zn–Co": 3.11, "Zn–Zn": 3.4}, "lowest_mixture_of_other_formulas": [{"formula": "ZnCo2O4", "space_group": "Fd-3m", "share_of_atoms": 0.808, "formation_energy_eV_per_atom": -1.439, "structure_is_from": "the Materials Project"}, {"formula": "O2", "share_of_atoms": 0.115}, {"formula": "ZnO", "space_group": "P6_3mc", "share_of_atoms": 0.077, "formation_energy_eV_per_atom": -1.71, "structure_is_from": "the Materials Project"}], "energy_above_that_mixture_meV_per_atom": 112}, "notes_on_the_results": {"notes": ["DFT reaches this structure both by itself and after a learned potential has taken the relaxation's first steps. No distortion of lower symmetry was looked for, except any that an order of spins or orbitals brings, so the crystal may be unstable against one.", "The crystal's relaxation began in space group P1 with 26 atoms in the primitive cell, and ended within 0.03 Å of the higher symmetry of space group P6_3mc.", "Through its 4 O, Zn1 shares corners with 3 Zn (Zn–O–Zn 114°) and 9 Co. Through its 6 O, Zn2 shares edges with 3 Co, and corners with 3 Zn (Zn–O–Zn 114°) and 6 Co. Through its 6 O, Co shares edges with 1 Zn and 4 Co, and corners with 5 Zn.", "Learned potentials relaxed some other structures of this formula and put them higher, and DFT didn't calculate them, so one may still be lower. The nearest is in space group C2/m, and is estimated to lie about 25 meV per atom higher.", "Occupations of the d shells' natural orbitals, out of 1 for each spin, with U = 2.3 eV on Co: Co, majority 1.00, 0.99 × 2, 0.52, 0.49 and minority 0.99 × 2, 0.49, 0.35, 0.31.", "The electrons with a U may settle in several states, and this is the lowest that a search found in this cell."]}, "run_times": {"relaxation_and_ground_state": ["The learned potential PET-OMat, first guess at the structure, which DFT may not use (26 atoms): 14 s on 4 vCPUs (AMD EPYC).", "r²SCAN+U single point, 34 runs (spin-polarised): from 7 s (26 atoms, 24 k-points, light settings) to 4.7 min (52 atoms, 36 k-points, light settings) on 16 vCPUs, summing to 31 min.", "r²SCAN+U single point, 3 runs (26 atoms, light settings): from 22 s (24 k-points) to 83 s (36 k-points, spin-polarised) on 4 vCPUs (Intel Xeon), summing to 2.7 min.", "r²SCAN+U search for the lowest filling of the orbitals, 3 runs (26 atoms, spin-polarised, light settings): from 6.8 min to 30 min (both of those: 12 k-points) on 4 vCPUs (Intel Xeon), summing to 45 min.", "r²SCAN+U search for the lowest filling of the orbitals (52 atoms, 6 k-points, spin-polarised, light settings): 41 s on 16 vCPUs (Intel Xeon).", "r²SCAN+U single point, 3 runs (26 atoms, spin-polarised): from 3.5 min to 6.5 min (both of those: 48 k-points) on 16 vCPUs (Intel Xeon), summing to 16 min.", "r²SCAN+U relaxation, 8 runs (spin-polarised): from 51 s (26 atoms, 40 k-points, 5 steps) to 5.2 min (26 atoms, 128 k-points, 11 steps) on 16 vCPUs (Intel Xeon), summing to 18 min.", "r²SCAN+U single point with band energies, 3 runs (52 atoms, 96 k-points, spin-polarised): from 2.7 min (bands at 15 k-points) to 6.9 min (bands at 104 k-points) on 16 vCPUs (Intel Xeon), summing to 13 min.", "Together these used 24 vCPU-hours."]}}